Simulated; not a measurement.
{"formula": "LiTl3Te2", "space_group": "Ibam", "property": "electric field gradients and quadrupole couplings", "method": {"name": "r²SCAN+rVV10", "program": "dft", "known_error": "In our tests on 74 crystals, 83 quadrupole couplings of various elements lay typically 10% from the measured ones, and within 25% four times in five, though small ones can be far off."}, "notes": ["The gradients are for atoms at rest. Vzz is the tensor's principal value of largest size. A coupling is the size of eQVzz/h, for the isotope's tabulated quadrupole moment Q (Stone, IAEA, INDC(NDS)-0833, 2021). A site's number counts its element's sites in the structure's order.", "Spin–orbit coupling is left out, which can move the gradients at and beside Tl and Te. In our tests it moved some heavy elements' by next to nothing, and Bi's in Bi₂Se₃ by over half.", "We haven't compared a gradient at Tl1 and Tl2 with measurement, so the known error doesn't cover it."], "caution": "Some of these results are doubtful; see the notes after them.", "values": {"sites": {"Li": {"Vzz_1e21_V_per_m2": 0.048, "asymmetry": 0.24, "Vzz_axis": "along a", "isotope": "7Li", "quadrupole_coupling_size_MHz": 0.047, "highest_NQR_line_MHz": 0.024}, "Tl1": {"Vzz_1e21_V_per_m2": -6.3, "asymmetry": 0.43}, "Tl2": {"Vzz_1e21_V_per_m2": -10.9, "asymmetry": 0.92}, "Te": {"Vzz_1e21_V_per_m2": 5.81, "asymmetry": 0.63}}}, "structure": {"cell": {"a": 7.419, "b": 14.604, "c": 7.021}, "sites": [["Li", "4a", 0, 0, 0.25], ["Tl", "4b", 0.5, 0, 0.25], ["Tl", "8j", 0.2503, 0.1632, 0], ["Te", "8j", 0.1887, 0.8779, 0]], "relaxed_in": "r²SCAN+rVV10", "starting_structure": "a calculated one from the Alexandria database"}, "ground_state": {"method": "r²SCAN+rVV10", "program": "dft", "energy_above_hull_meV_per_atom": 68, "magnetic_order": "none"}, "notes_on_the_results": {"notes": ["Where the asymmetry is near 1, Vzz's sign and axis say little.", "The remaining notes are on the crystal's structure and ground state.", "In r²SCAN+rVV10, a gap as narrow as this crystal's is often half the real one, or less."]}, "run_times": {"this_property": ["r²SCAN+rVV10 single point with electric field gradients (12 atoms, 96 k-points): 42 s on 4 vCPUs (Intel Xeon)."]}}